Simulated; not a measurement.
{"film": "amorphous InGaZnO₄ of low density (5.24 g/cm³)", "defect": "one added H", "method": "Plane-wave PAW DFT in VASP 6.6.1, with the potentials In_d, Ga_d_GW, Zn, O and H, at 450 eV, in a periodic amorphous cell of about 72 metal atoms, made self-consistent at the one k-point (¼, ¼, ¼). Each run begins with a rough one in PBEsol, which in a charged cell gives a BRMIX warning, as it starts from neutral atoms. Every run is a single point at a structure that r²SCAN relaxed in our DFT code, in a cell that a learned potential had quenched. A defect's structure is a minimum from a search about one site. It needn't be the lowest there, nor its charge the stable one. The cell has one defect for about 100 O, and a uniform background cancels any charge. Its O are matched to the perfect film's by the least movement, which also names any vacant site, and a distance from the defect is from the nearest of that site and its H. r²SCAN and LAK are meta-GGAs, and HSE06 is a screened hybrid. A shift is a core electron's binding energy, as XPS sees it, less its element's mean in the perfect cell. An initial-state shift has no hole, and is that of the depth of r²SCAN's 1s level, for the metals too. A shift with the hole comes from the cost in total energy of taking an electron from one atom's O 1s, In 3d, Ga 2p or Zn 2p shell and out of the cell, while the valence electrons relax, without spin, and the atoms and the other core electrons are held. That cost less the 1s level's depth is set against its mean over eight O, or two atoms of that metal, drawn at random from the perfect cell, and the difference is added to the initial-state shift. A defect's cell is aligned with the perfect one on the levels of the half of the atoms that lie furthest from the defect. The atoms described are any hydroxyl's O, the nearest metal to any H on metal and, where electrons are trapped, the nearby metal or pair of metals whose spheres gain most s electrons in r²SCAN. Beside an H, those must also match the metals that hold the electrons in our DFT code. If that leaves no O or no metal, the most changed one is added, which is that within 4 Å whose 1s level the defect moves most, up or down. In, Ga and Zn count as bonded to O within 2.65, 2.35 and 2.5 Å, and to H within 2.45, 2.2 and 2.25, and H to O within 1.3.", "film's_making": "The film is modelled by 8 cubic, periodic and stoichiometric cells of 168 atoms, with no surface and no hydrogen of their own. A learned potential cooled each from a melt, at 10 K/ps from 1,900 to 700 K, in a swollen box that it then released, which left it less dense, with wider voids. r²SCAN relaxed the cells to zero pressure, though a cube keeps a shear stress of about 1 GPa, and aged them: it put a vacancy (neutral, and +2) or a proton at each O, or a hydride beside each metal atom, relaxed, undid that and relaxed again, and kept any form that was over 0.04 eV lower with no O–O or metal–metal bond. A wider search can still find lower ones. A sputtered or ALD film isn't made so, and its structure may differ.", "known_errors": "An initial-state shift can have the wrong sign beside a defect: in our first 450 or so defects, r²SCAN's hole added 0.4 to 1.0 eV at a hydroxyl, and took 0.3 to 1.0 eV from a metal with trapped electrons, 0.2 ± 0.1 from a hydride's metal and 0.1 ± 0.2 from an O beside a vacancy. Beside a charged defect that was alone, with no free carriers, the shifts would be roughly 0.2 eV higher for each positive charge and lower for each negative one, which can be 100% of them, and that isn't added. The few drawn atoms leave the zero of the shifts with a hole unsure by about 0.04 eV, or 8% of a shift of 0.5 eV. In five defects' cells, a cutoff of 600 eV or four k-points moved r²SCAN's shifts by at most 0.01 eV, or 2% of their mean size. Between gases, such shifts were within about 5% of those of PySCF with all electrons, though each metal had only two or three gases. No larger cell was tried, and no second code has repeated a film.", "lab_check": "Against hydroxyls' measured O 1s shifts in eight crystalline hydroxides and oxyhydroxides, r²SCAN's were 14% (0.16 eV) off on average, mostly too small, which passes our bar of 25%. LAK's and HSE06's were 12% off. In amorphous InGaZnO₄, ZnGa₂O₄ and ZnAl₂O₄, seven separations of O 1s from a metal's line, less the same in that metal's own oxide, were 92% (0.23 eV) off in r²SCAN, which misses that bar, though the sources themselves scatter by 0.1 to 0.3 eV. The shifts of metal–metal bonds in GaSe and InSe had the right sign and were 33% too small, but are too few for a test. No shift at a vacancy or a hydride was checked.", "series": "XPS shifts: added H atoms in amorphous InGaZnO₄ of low density (5.24 g/cm³)", "cell": {"name": "cell 4, site 93", "atoms_with_no_defect": "In24 Ga24 Zn24 O96", "side_Å": 13.5, "film's_density_g/cm³": 5.24}, "charge": "−1", "hydrogen_is": "H on metal", "atoms_within_4_Å_of_the_defect_or_described_below,_by_their_numbers_in_this_cell,_xyz_in_Å": "H 168: 0.00 0.00 0.00; Zn 48: 0.22 -0.66 -1.53; Zn 68: -0.98 -1.34 0.56; O 129: 0.16 2.02 1.46; O 125: -1.28 -1.89 -1.28; O 93: 1.82 -1.89 -0.80; O 155: -1.85 -0.60 2.15; Zn 49: -1.60 1.49 1.92; O 78: -1.29 1.01 -2.46; In 19: 1.96 1.25 1.89; O 116: 0.00 -2.96 1.13; O 100: 3.13 0.72 0.11; O 151: 0.88 -0.37 3.21; O 138: 0.88 -0.37 -3.36; O 127: -3.18 1.50 0.67; Ga 38: 3.41 -1.03 -0.48; Ga 26: 1.04 -3.49 -0.32; Ga 37: -0.73 -1.00 3.65", "about_this_form": ["This form came from a search for H on metal, which usually isn't the lowest at this charge: in r²SCAN a hydroxyl beside a metal–metal bond is often lower.", "The film doesn't go back once this defect is undone, so its changes include a lasting rearrangement."], "atoms": [{"line": "O 1s of atom 125", "is": "the most changed O within 4 Å", "neighbours_(and_how_many_O_each_metal_has)": "Ga at 1.82 Å (4 O), Zn at 1.94 Å (3 O), Zn at 1.96 Å (4 O)", "from_the_defect_Å": 2.62, "in_the_perfect_film": "Ga at 1.87 Å (4 O), Zn at 1.90 Å (4 O), Zn at 1.91 Å (4 O)", "moved_from_there_Å": 0.29, "initial-state_shift_in_r²SCAN_eV": -0.76, "of_which_the_change_from_the_perfect_film_eV": -0.74, "shift_with_the_hole_eV": {"r²SCAN": -0.7, "LAK": -0.71, "HSE06": -0.77}}, {"line": "Zn 2p of atom 48", "is": "the nearest metal to an H on metal", "neighbours": "O at 1.96, 1.97, 2.15 and 2.44 Å; H at 1.68 Å; nearest metal Zn at 2.50 Å", "from_the_defect_Å": 1.68, "in_the_perfect_film": "O at 1.90, 1.99, 2.04 and 2.23 Å; nearest metal Ga at 2.92 Å", "moved_from_there_Å": 0.16, "initial-state_shift_in_r²SCAN_eV": 0.3, "of_which_the_change_from_the_perfect_film_eV": -0.34, "shift_with_the_hole_eV": {"r²SCAN": 0.13, "LAK": 0.14, "HSE06": 0.1}}], "other_atoms_within_4_Å": {"columns": "the atom (and its neighbours), its distance from the defect in Å, its initial-state shift in r²SCAN, and the change in that from the perfect film, in eV", "rows": ["Zn 68 (3 O and 1 H, was 4 O) 1.75 0.36 0.17", "O 129 (InZn2) 2.50 -0.71 -0.41", "O 93 (Ga2Zn) 2.74 -0.14 -0.40", "O 155 (InGaZn2) 2.89 0.80 0.03", "Zn 49 (4 O) 2.91 -0.24 -0.09", "O 78 (In2GaZn) 2.96 0.17 -0.33", "In 19 (5 O) 2.99 0.23 -0.07", "O 116 (Ga2Zn) 3.16 -0.01 0.28", "O 100 (InGa2) 3.21 0.59 0.06", "O 151 (InGaZn) 3.35 -0.10 0.01", "O 138 (Ga2Zn) 3.49 0.66 -0.06", "O 127 (Ga2Zn) 3.58 0.26 -0.04", "Ga 38 (4 O) 3.60 0.36 -0.08", "Ga 26 (4 O) 3.65 -0.11 -0.07", "Ga 37 (4 O) 3.85 0.20 0.02"]}, "initial-state_shifts_in_r²SCAN_of_the_cell's_96_O": {"mean_change_from_the_perfect_film_of_the_10_within_4_Å_eV": -0.16, "greatest_eV": {"here": 0.8, "at_the_same_sites_in_the_perfect_film": 0.77}, "number_over_+0.8_eV": {"here": 0, "at_the_same_sites_in_the_perfect_film": 0}}, "rough_addition_to_the_shifts_beside_the_defect_if_it_were_alone,_with_no_background_or_free_carriers,_as_a_point_charge_in_the_film's_calculated_static_permittivity_eV": -0.25, "mean_seconds_for_one_hole_on_16_vCPUs,_with_the_last_two_starting_from_r²SCAN's_orbitals": {"the start in PBEsol": 354, "r²SCAN": 609, "LAK": 713, "HSE06": 2912}, "run_times": ["r²SCAN ground state, with core levels and field gradients, in VASP, 2 runs (168 to 169 atoms): 655 to 805 s each on 16 vCPUs (AMD EPYC, Intel Xeon).", "single points with a core hole in r²SCAN, then LAK, then HSE06, in VASP, 2 runs (169 atoms): 3,982 to 5,196 s each on 16 vCPUs (AMD EPYC).", "LAK ground state, with core levels and field gradients, in VASP (169 atoms): 1,301 s on 16 vCPUs (AMD EPYC).", "HSE06 ground state, with core levels and field gradients, in VASP (169 atoms): 3,401 s on 16 vCPUs (Intel Xeon)."]}